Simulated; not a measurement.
{"formula": "TiNbS4", "space_group": "P2/m", "property": "orbital make-up of the electronic states", "method": {"name": "r²SCAN+rVV10, with Löwdin's projections of the states", "program": "our DFT code", "known_error": "In our tests on 61 crystals, our DFT code and VASP agreed within 0.05 eV on a centre and 1 point on a share nine times in ten, but another choice of orbitals often changes a share by 10 to 60% of itself, and typically moves a centre by 0.1 eV, or by 0.3 for an early metal's d and 0.7 for a metal's p."}, "notes": ["Our DFT code projects the states on free atoms' orbitals, made orthogonal by Löwdin's method, and our own script averages over energy, so counts and shares are approximate.", "A shell's centre is the mean energy of the middle 80% of its filled states, over all its element's atoms, and its marks are the means around their 10% and 90% points. Its count includes its share of the bonds, so a formally empty shell has one too.", "Energies are from the Fermi level, and states are counted down to −17 eV. A shell may have gaps between its marks, so its centre is a mean and needn't be a level. Weight in a distant band can pull a mark far out, and the centre too.", "Densities of states are of both spins, and are converged to about 5%, except beside narrow peaks and in dips. Those at the Fermi level are averaged over about 0.1 eV, so beside a steep edge they take in its tail.", "The rest of the states lies in shells that aren't named, such as most elements' outer s, or in no orbital, as between the atoms. Most metals' empty p shells aren't projected on, so their neighbours' counts and shares take in part of that weight."], "caution": "The crystal's structure or ground state is in some doubt; see the notes after the results.", "values": {"filled_shells": {"Ti 3d": {"electrons_per_atom": 2.7, "centre_eV": -3.49, "lower_mark_eV": null, "upper_mark_eV": -1.0}, "Nb 4d": {"electrons_per_atom": 3.9, "centre_eV": null, "lower_mark_eV": null, "upper_mark_eV": -0.9}, "S 3p": {"electrons_per_atom": 4.5, "centre_eV": -3.5, "lower_mark_eV": -5.3, "upper_mark_eV": -1.7}}, "states_at_the_fermi_level_per_eV_per_atom": 0.38, "mean_states_per_eV_per_atom_in_ranges_from_the_fermi_level": {"−1.5 to 0 eV": 0.21, "−0.3 to 0 eV": 0.36, "0 to 0.3 eV": 0.5, "0 to 1.5 eV": 0.65}, "shares_at_the_fermi_level_percent": {"Nb 4d": 41, "Ti 3d": 29, "S 3p": 25, "the rest": 5}, "states_at_the_fermi_level_per_eV_per_atom_of_its_element": {"Ti 3d": 0.66, "Nb 4d": 0.93, "S 3p": 0.14}}, "structure": {"cell": {"a": 5.878, "b": 3.383, "c": 6.293, "beta": 107.57}, "sites": [["Ti", "1a", 0, 0, 0], ["Nb", "1e", 0.5, 0.5, 0], ["S", "2m", 0.248, 0, 0.752], ["S", "2n", 0.2415, 0.5, 0.2426]], "relaxed_in": "r²SCAN+rVV10", "starting_structure": "a calculated one from the Alexandria database"}, "ground_state": {"method": "r²SCAN+rVV10", "program": "our DFT code", "energy_above_hull_meV_per_atom": 33, "magnetic_order": "none"}, "notes_on_the_results": {"notes": ["Part of Nb 4d lies far down, among the s bands, which pull its lower mark down to −10.1 eV, and can pull its centre too, which comes out at −4.12 eV, so neither is given as a value.", "Part of Ti 3d lies far down, among the s bands, which pull its lower mark down to −8.3 eV, so that isn't given as a value.", "Within 1.5 eV of the Fermi level the density of states, per eV and atom and averaged over about 0.1 eV, is highest (1.36) at the upper end of that range. Within 1.5 eV of the Fermi level it is lowest (0.060) at −0.70 eV.", "The remaining notes are on the crystal's structure and ground state.", "Another structure of this formula, one from the Materials Project in space group C2/m, lies 9 meV per atom below the crystal."]}, "run_times": {"this_property": ["Our DFT code, r²SCAN+rVV10 single point with density of states (6 atoms, 462 k-points, 2,508-point k-mesh for the density of states): 17 s on 16 vCPUs (AMD EPYC)."]}}